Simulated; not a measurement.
{"formula": "Ni7Rh3", "space_group": "C2/m", "property": "relaxed structure and formation energy", "method": {"name": "r²SCAN", "program": "dft", "known_error": "On magnetic metals in our tests, it missed measured formation enthalpies by 0.08 eV per atom and volumes by 2% on average. Its competing phases and elements may have used any of our builds. Put on one zero, their energies agreed within 0.13 meV per atom in nine of ten, but about one magnetic run in fifty ended in another state."}, "notes": ["A learned potential took the relaxation's first steps, and DFT finished it. No distortion of lower symmetry was looked for, except any that an order of spins or orbitals brings, so the crystal may be unstable against one.", "The hull is built from a list of measured and predicted phases of these elements, in the same method. Most of those were relaxed by a learned potential and then loosely by DFT, which in a few left the potential's cell as it was.", "In our tests the cohesive energies of 22 transition metals missed by 0.4 eV per atom on average, and a compound carries its elements' errors in proportion.", "The states at the Fermi level are averaged over about 0.1 eV.", "A label such as Ni1 counts that element's sites, in the structure's order.", "The formation energy is relative to ferromagnetic fcc Ni and fcc Rh.", "Our list of phases has no other structure of this formula, so none was compared.", "The calculation leaves out spin–orbit coupling, which is strong on Rh, and can change or remove the moments, and with them the order and any gap.", "r²SCAN can give a metal moments that are too large, or that the real one lacks, and can choose the wrong order."], "values": {"formation_energy_eV_per_atom": 0.014, "energy_above_hull_meV_per_atom": 16, "cohesive_energy_eV_per_atom": 4.88, "band_gap_eV": 0.0, "states_at_fermi_level_per_eV_per_atom": 1.08, "unenhanced_sommerfeld_coefficient_mJ_per_K2_per_mol_of_atoms": 2.56, "density_g_per_cm3": 10.19, "volume_Å3_per_atom": 11.72, "magnetic_order": "ferromagnetic", "kind_of_order_is_decided_in_this_method": true, "net_moment_μB_per_formula_unit": 8.79, "dimensions_of_bonding": 3, "is_polar": false, "nearest_neighbours_Å": {"Ni–Ni": 2.5, "Ni–Rh": 2.5}, "neighbours": {"Ni1": "4 Rh (2 at 2.53 and 2 at 2.55 Å) and 8 Ni at 2.54 Å [cuboctahedron]", "Ni2": "5 Rh at 2.50 to 2.60 Å and 7 Ni (4 at 2.55, 2 at 2.57 and 1 at 2.58 Å) [cuboctahedron]", "Ni3": "7 Ni at 2.50 to 2.57 Å and 5 Rh (2 at 2.55, 2 at 2.57 and 1 at 2.58 Å) [cuboctahedron]", "Ni4": "8 Ni at 2.50 to 2.58 Å and 4 Rh at 2.54 Å [cuboctahedron]", "Rh1": "12 Ni (6 at 2.54 and 6 at 2.55 Å) [cuboctahedron]", "Rh2": "10 Ni at 2.50 to 2.60 Å and 2 Rh at 2.61 Å [cuboctahedron]"}, "lowest_mixture_of_other_formulas": [{"formula": "Ni4Rh", "space_group": "I4/m", "share_of_atoms": 0.875, "formation_energy_eV_per_atom": -0.002, "structure_is_from": "Alexandria"}, {"formula": "Rh", "share_of_atoms": 0.125}], "energy_above_that_mixture_meV_per_atom": 16}, "structure": {"cell": {"a": 12.978, "b": 3.612, "c": 5.101, "beta": 101.34}, "sites": [["Ni", "2a", 0, 0, 0], ["Ni", "4i", 0.1996, 0, 0.5976], ["Ni", "4i", 0.4014, 0, 0.1992], ["Ni", "4i", 0.402, 0, 0.7003], ["Rh", "2c", 0, 0, 0.5], ["Rh", "4i", 0.1987, 0, 0.1068]], "relaxed_in": "r²SCAN", "before_relaxation": {"source": "a calculated one from the Alexandria database", "space_group": "C2/m", "cell": {"a": 13.14, "b": 3.632, "c": 5.17, "beta": 101.32}, "sites": [["Ni", "2a", 0, 0, 0], ["Ni", "4i", 0.1994, 0, 0.5978], ["Ni", "4i", 0.4014, 0, 0.199], ["Ni", "4i", 0.4016, 0, 0.6994], ["Rh", "2c", 0, 0, 0.5], ["Rh", "4i", 0.1986, 0, 0.1059]]}}, "notes_on_the_results": {"notes": ["The relaxed crystal is itself among the listed phases, one from Alexandria."]}, "run_times": {"relaxation_and_ground_state": ["The learned potential PET-OMat, first guess at the structure, which DFT may not use (10 atoms): 11 s on 4 vCPUs (AMD EPYC).", "r²SCAN single point, 2 runs (10 atoms): 20 s (288 k-points, light settings) and 25 s (100 k-points, spin-polarised) on 4 vCPUs (Intel Xeon).", "r²SCAN single point, 14 runs (10 atoms): from 7 s (288 k-points, spin-polarised, light settings) to 49 s (768 k-points, spin-polarised) on 16 vCPUs, summing to 4.5 min.", "r²SCAN relaxation, 4 runs (10 atoms): from 25 s (768 k-points, 5 steps) to 82 s (768 k-points, spin-polarised, 4 steps) on 16 vCPUs (Intel Xeon), summing to 2.9 min.", "r²SCAN single point with band energies, 2 runs (10 atoms, 768 k-points, bands at 270 k-points, spin-polarised): 47 to 61 s each on 16 vCPUs (Intel Xeon).", "Together these used 2.5 vCPU-hours."]}}